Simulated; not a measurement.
{"formula": "Hf2TiPd4As4", "space_group": "Pm", "property": "relaxed structure and formation energy", "method": {"name": "r²SCAN", "program": "dft", "known_error": "On compounds other than oxides and halides in our tests, it missed measured formation enthalpies by 0.06 eV per atom and volumes by 1.6% on average. Its competing phases and elements may have used any of our builds. Put on one zero, their energies agreed within 0.13 meV per atom in nine of ten, but about one magnetic run in fifty ended in another state."}, "notes": ["A learned potential took the relaxation's first steps, and DFT finished it. No distortion of lower symmetry was looked for, except any that an order of spins or orbitals brings, so the crystal may be unstable against one.", "The values with spin–orbit coupling rest on a further run, with no atom moved. All the others leave it out.", "The hull is built from a list of measured and predicted phases of these elements, in the same method. Most of those were relaxed by a learned potential and then loosely by DFT, which in a few left the potential's cell as it was.", "In our tests the cohesive energies of 22 transition metals missed by 0.4 eV per atom on average, and a compound carries its elements' errors in proportion.", "The states at the Fermi level are averaged over about 0.1 eV.", "A label such as Hf1 counts that element's sites, in the structure's order.", "Our list of phases has no other structure of this formula, so none was compared."], "structure": {"cell": {"a": 6.578, "b": 3.856, "c": 7.632, "beta": 90.94}, "sites": [["Hf", "1a", 0, 0, 0], ["Hf", "1a", 0.4977, 0, 0.1342], ["Ti", "1b", 0.5801, 0.5, 0.5099], ["Pd", "1a", 0.4144, 0, 0.7583], ["Pd", "1a", 0.9033, 0, 0.3833], ["Pd", "1b", 0.1936, 0.5, 0.2594], ["Pd", "1b", 0.6811, 0.5, 0.8834], ["As", "1a", 0.3087, 0, 0.449], ["As", "1a", 0.8122, 0, 0.6916], ["As", "1b", 0.2713, 0.5, 0.9333], ["As", "1b", 0.7835, 0.5, 0.2027]], "relaxed_in": "r²SCAN", "before_relaxation": {"source": "a calculated one from the Open Quantum Materials Database", "space_group": "Pm", "cell": {"a": 6.565, "b": 3.89, "c": 7.683, "beta": 90.82}, "sites": [["Hf", "1a", 0, 0, 0], ["Hf", "1a", 0.4966, 0, 0.1316], ["Ti", "1b", 0.5773, 0.5, 0.5054], ["Pd", "1a", 0.4116, 0, 0.7561], ["Pd", "1a", 0.8992, 0, 0.3818], ["Pd", "1b", 0.1919, 0.5, 0.2586], ["Pd", "1b", 0.6828, 0.5, 0.8795], ["As", "1a", 0.306, 0, 0.4471], ["As", "1a", 0.8131, 0, 0.6897], ["As", "1b", 0.2716, 0.5, 0.9325], ["As", "1b", 0.783, 0.5, 0.1991]]}}, "values": {"formation_energy_eV_per_atom": -0.797, "energy_above_hull_meV_per_atom": 27, "cohesive_energy_eV_per_atom": 4.91, "band_gap_eV": 0.0, "states_at_fermi_level_per_eV_per_atom": 0.12, "unenhanced_sommerfeld_coefficient_mJ_per_K2_per_mol_of_atoms": 0.28, "density_g_per_cm3": 9.7, "volume_Å3_per_atom": 17.6, "magnetic_order": "none", "formation_energy_with_spin_orbit_eV_per_atom": -0.793, "band_gap_with_spin_orbit_eV": 0.0, "states_at_fermi_level_with_spin_orbit_per_eV_per_atom": 0.12, "dimensions_of_bonding": 3, "is_polar": true, "nearest_neighbours_Å": {"Pd–As": 2.44, "Hf–As": 2.64, "Ti–As": 2.66}, "neighbours": {"Hf1": "5 As (1 at 2.64, 2 at 2.68 and 2 at 2.87 Å), 6 Pd at 2.97 to 3.32 Å and 2 Hf at 3.41 and 3.47 Å", "Hf2": "5 As (1 at 2.72, 2 at 2.74 and 2 at 2.87 Å), 6 Pd at 2.91 to 3.25 Å, 2 Hf at 3.41 and 3.47 Å and 2 Ti at 3.49 Å", "Ti": "5 As (2 at 2.66, 1 at 2.72 and 2 at 2.81 Å), 6 Pd at 2.92 to 3.16 Å and 2 Hf at 3.49 Å", "Pd1": "4 As (1 at 2.45, 2 at 2.54 and 1 at 2.67 Å), 2 Pd at 2.77 Å, 2 Hf at 2.91 and 3.32 Å and 2 Ti at 2.93 Å [PdAs₄ tetrahedron, angles 95 to 118°]", "Pd2": "4 As (1 at 2.44, 2 at 2.49 and 1 at 2.71 Å), 2 Pd at 2.88 Å, 2 Hf at 3.00 and 3.25 Å and 2 Ti at 3.04 Å [PdAs₄ tetrahedron, uneven bonds, angles 95 to 117°]", "Pd3 and Pd4": "4 As at 2.52 to 2.73 Å, 2 Pd at 2.77 to 2.88 Å, 4 Hf at 2.95 to 3.03 Å and 1 Ti at 2.92 to 3.16 Å [PdAs₄ tetrahedron, angles 93 to 120°]", "As1 and As2": "4 Pd at 2.44 to 2.71 Å, 2 Ti at 2.66 to 2.81 Å and 1 Hf at 2.64 to 2.72 Å", "As3": "4 Pd (2 at 2.54, 1 at 2.55 and 1 at 2.73 Å) and 4 Hf (2 at 2.68 and 2 at 2.87 Å)", "As4": "4 Pd (2 at 2.49, 1 at 2.52 and 1 at 2.72 Å), 1 Ti at 2.72 Å and 4 Hf (2 at 2.74 and 2 at 2.87 Å)"}, "shortest_distances_of_other_pairs_Å": {"Ti–Ti": 3.86}, "lowest_mixture_of_other_formulas": [{"formula": "Hf3Pd4As4", "space_group": "Pm", "share_of_atoms": 0.565, "formation_energy_eV_per_atom": -0.847, "structure_is_from": "OQMD"}, {"formula": "HfPd5As", "space_group": "P4/mmm", "share_of_atoms": 0.194, "formation_energy_eV_per_atom": -0.684, "structure_is_from": "Alexandria"}, {"formula": "TiAs", "space_group": "P6_3/mmc", "share_of_atoms": 0.182, "formation_energy_eV_per_atom": -1.06, "structure_is_from": "the Materials Project"}, {"formula": "PdAs2", "space_group": "Pa-3", "share_of_atoms": 0.059, "formation_energy_eV_per_atom": -0.345, "structure_is_from": "the Materials Project"}], "energy_above_that_mixture_meV_per_atom": 27}, "notes_on_the_results": {"notes": ["Through its 5 As, Hf1 shares edges with 4 Hf and 6 Pd, and corners with 4 Hf (Hf–As–Hf 136°), 4 Ti and 8 Pd. Through its 5 As, Hf2 shares edges with 4 Hf, 2 Ti and 6 Pd, and corners with 4 Hf (Hf–As–Hf 136°) and 8 Pd. Through its 5 As, Ti shares edges with 2 Hf, 2 Ti and 6 Pd, and corners with 4 Hf and 8 Pd. Through its 4 As, Pd1 shares edges with 2 Hf, 2 Ti and 2 Pd, and corners with 6 Hf and 8 Pd (Pd–As–Pd 99 to 129°). Through its 4 As, Pd2 shares edges with 2 Hf, 2 Ti and 2 Pd, and corners with 6 Hf, 2 Ti and 8 Pd (Pd–As–Pd 101 to 130°). Through their 4 As, Pd3 and Pd4 each share edges with 4 Hf, 1 Ti and 2 Pd, and corners with 2 Hf, 3 Ti and 8 Pd (Pd–As–Pd 97 to 130°).", "The formation energy is relative to hcp Hf, ω-Ti (lower in r²SCAN than its usual form), fcc Pd (ferromagnetic in r²SCAN, unlike the real metal; the moments lower that metal by about 10 meV per Pd atom) and black As (not its usual form).", "No lower state came from starting with parallel or opposed spins.", "It has no gap, as the valence and conduction bands overlap, by at least 0.23 eV.", "With spin–orbit coupling it has no gap, as the valence and conduction bands overlap by at least 0.21 eV. Without it there is none, as they overlap by at least 0.23 eV. The two overlaps come from different k-points, so a change in them needn't all be the coupling's."]}, "run_times": {"relaxation_and_ground_state": ["The learned potential PET-MAD, first guess at the structure, which DFT may not use (11 atoms): 15 s on 4 vCPUs (AMD EPYC).", "r²SCAN single point, 5 runs (11 atoms): from 24 s (180 k-points, light settings) to 34 s (192 k-points, light settings) on 4 vCPUs (AMD EPYC), summing to 2.3 min.", "r²SCAN single point, 8 runs: from 13 s (11 atoms, 168 k-points, spin-polarised, light settings) to 50 s (22 atoms, 96 k-points, spin-polarised, light settings) on 16 vCPUs (AMD EPYC), summing to 4.0 min.", "r²SCAN relaxation (11 atoms, 200 k-points, 6 steps): 27 s on 16 vCPUs (AMD EPYC).", "r²SCAN single point with band energies, 3 runs (11 atoms, 240 k-points): from 16 s (bands at 35 k-points) to 72 s (bands at 1,081 k-points) on 16 vCPUs (AMD EPYC), summing to 2.1 min.", "r²SCAN single point with density of states (11 atoms, 96 k-points, 768-point k-mesh for the density of states): 18 s on 16 vCPUs (AMD EPYC).", "r²SCAN+SOC single point with density of states (11 atoms, 96 k-points, 768-point k-mesh for the density of states): 82 s on 16 vCPUs (AMD EPYC).", "r²SCAN+SOC single point with band energies (11 atoms, 96 k-points, bands at 16 k-points): 32 s on 16 vCPUs (AMD EPYC).", "Together these used 2.5 vCPU-hours."]}}